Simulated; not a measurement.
{"formula": "Na2CeCo3F12", "space_group": "R-3m", "property": "effective masses", "method": {"name": "r²SCAN+U without spin–orbit coupling or phonons, as the bare bands' conductivity masses, averaged over each edge's carriers at 300 K", "program": "The DFT code and BoltzTraP2 26.3.1", "known_error": "Our tests don't cover masses that fail their checks, or that are from a gap under 0.1 eV."}, "notes": ["Values are capped at 50 mₑ. A heavier mass is only rough, and the interpolation's noise can make it far too light.", "These masses can depend strongly on the U, and with the same U two codes differed by a quarter in one of our tests. Real carriers in such a crystal may hop as small polarons, which are left out.", "The remaining notes are on the crystal's structure and ground state.", "A non-collinear magnetic order, of which none was calculated, may be lower.", "In our tests on five chlorides and bromides, the gap in r²SCAN with a U was up to 1.5 eV too narrow. We have tested no fluoride, whose gap may be several eV too narrow.", "r²SCAN+U can choose the wrong magnetic order, or give one to a crystal that really has none."], "caution": "Some of these results are doubtful; see the notes after them.", "values": {"electron_mass_mₑ": null, "hole_mass_mₑ": null}, "structure": {"cell": {"a": 6.848, "c": 21.109}, "sites": [["Na", "6c", 0, 0, 0.423], ["Ce", "3a", 0, 0, 0], ["Co", "9d", 0.5, 0, 0.5], ["F", "18h", 0.1363, 0.8637, 0.1993], ["F", "18h", 0.141, 0.859, 0.0651]], "relaxed_in": "r²SCAN+U (U = 1 eV on Ce and 2.3 eV on Co)", "starting_structure": "a calculated one from the Alexandria database"}, "ground_state": {"method": "r²SCAN+U", "program": "dft", "energy_above_hull_meV_per_atom": 176, "magnetic_order": "ferrimagnetic", "kind_of_order_is_decided_in_this_method": false}, "notes_on_the_results": {"notes": ["Carrier masses, by BoltzTraP2 on the DFT code's bands in r²SCAN+U without spin–orbit coupling, whose gap is 1.26 eV. They are averaged over the carriers in all of a band edge's valleys at 300 K, with one relaxation time, and over magnetic domains. Below, k is in the reciprocal axes of the conventional cell. The figures in these notes are only a guide, and aren't given as values.", "Electrons, whose edge lies at Γ: 50000 mₑ in the ab plane and 85000 along c, with a harmonic mean of 58000. Their band comes within 0.02 eV of that edge at the zone-boundary point k = (0, 0, 1.5), where the gap counts as direct. Their density-of-states mass, that of one band with both spins which would hold as many carriers as all their valleys do, is 41.3 mₑ. At the edge's own wavevector, the next band of its spin lies 0.17 eV higher. Among the states within 0.1 eV of the edge, that vertical distance is no smaller. The other spin's edge lies at about the same level.", "Holes, whose edge lies at the zone-boundary point k = (0, 0, 1.5): 4.70 mₑ in the ab plane and 590 along c, with a harmonic mean of 7.03. Their density-of-states mass, that of one band with both spins which would hold as many carriers as all their valleys do, is 5.62 mₑ. At the edge's own wavevector, the next band of its spin lies 0.06 eV lower. Among the states within 0.1 eV of the edge, that vertical distance falls to zero. The other spin's edge lies about 0.08 eV lower.", "The interpolation failed our checks on a uniform k-mesh of 200 points, so these masses are from one of 1,600, with any finer points near the band edges.", "These masses aren't settled, since they fail our usual checks: the electrons' interpolated slopes are too far from the calculated ones.", "The remaining notes are on the crystal's structure and ground state.", "The magnetic order is undecided, since the lowest states are too close to rank with confidence.", "The gap depends on the order: in r²SCAN+U and on the same k-points, another state, with opposed spins and no net moment, has a gap that is 0.07 eV wider."]}, "run_times": {"this_property": ["r²SCAN+U single point with band energies, 42 runs (18 atoms, 200 k-points, spin-polarised): from 58 s (bands at 197 k-points) to 5.2 min (bands at 400 k-points) on 16 vCPUs, summing to 2.1 h.", "BoltzTraP2, band interpolation and Boltzmann transport, 2 runs (18 atoms, 16 bands): 6 s (314 irreducible k-points) and 21 s (1,134 irreducible k-points) on 4 vCPUs (Intel Xeon).", "BoltzTraP2, band interpolation and Boltzmann transport (18 atoms, 16 bands, 4,222 irreducible k-points): 1.9 min on 32 vCPUs (Intel Xeon).", "Together these used 35 vCPU-hours."]}}